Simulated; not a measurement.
{"formula": "ZnSnF4", "space_group": "C2/c", "property": "band gap under pressure", "method": {"name": "r²SCAN, from cells of slightly less and more volume with the shape and atoms relaxed, at 0 K", "program": "dft", "known_error": "In our tests of r²SCAN on nine mostly stiff crystals without moments, the gap's dE/d ln V was on average 1.0 eV from the measured one and its dE/dP 7 meV per GPa, though a soft crystal's error per GPa can be many times that."}, "notes": ["The slopes leave out spin–orbit coupling, which can change them.", "The remaining notes are on the crystal's structure and ground state.", "The gap of a halide in r²SCAN is typically 25 to 35% too narrow, by our tests."], "caution": "Some of these results are doubtful; see the notes after them.", "values": {"gap_slope_with_pressure_meV_per_GPa": -15.9, "gap_slope_with_log_volume_eV": 0.34, "least_direct_gap_slope_with_log_volume_eV": 0.1, "hydrostatic_bulk_modulus_GPa": 21.3}, "structure": {"cell": {"a": 7.709, "b": 11.622, "c": 5.564, "beta": 124.48}, "sites": [["Zn", "4e", 0, 0.0474, 0.25], ["Sn", "4e", 0, 0.3399, 0.25], ["F", "8f", 0.1766, 0.0557, 0.6868], ["F", "8f", 0.1743, 0.1914, 0.2585]], "relaxed_in": "r²SCAN", "starting_structure": "a calculated one from the Alexandria database"}, "ground_state": {"method": "r²SCAN", "program": "dft", "energy_above_hull_meV_per_atom": 112, "band_gap_eV": 3.54, "band_gap_with_spin_orbit_eV": 3.52, "magnetic_order": "none"}, "notes_on_the_results": {"notes": ["With 2% less and more volume (steps of 0.02 in ln V), and the shape and atoms relaxed, the pressure changes by +0.43 and −0.42 GPa, which is a bulk modulus of 21.3 GPa. Each 1% of volume changes a by −0.10%, b by 0.38% and c by 0.45%, and the angles too.", "The r²SCAN gap changes by −6 meV when squeezed and by +8 meV when stretched, so dE/d ln V is 0.34 eV and dE/dP is −15.9 meV per GPa.", "The least direct gap changes by −1 meV when squeezed and by +3 meV when stretched, so its dE/d ln V is 0.10 eV and its dE/dP is −4.6 meV per GPa. The two sides differ, so that slope is rough.", "A small strain leads to a lower energy, so the structure may be unstable, and these results are for it with its symmetry kept.", "A slope of under 1 eV in the volume is within the method's error, so even its sign is unsure.", "The remaining notes are on the crystal's structure and ground state.", "Another structure of this formula, one from Alexandria in space group P-1, lies 93 meV per atom below the crystal."]}, "run_times": {"this_property": ["r²SCAN relaxation in a fixed cell, 9 runs (12 atoms, 192 k-points): from 8 s (2 steps) to 30 s (5 steps) on 16 vCPUs, summing to 2.6 min.", "r²SCAN single point with band energies, 3 runs (12 atoms, bands at 63 k-points): from 17 s (54 k-points) to 17 s (40 k-points) on 4 vCPUs (Intel Xeon), summing to 51 s.", "Together these used 45 vCPU-minutes."]}}